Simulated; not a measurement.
{"formula": "CsMgH3", "space_group": "R-3m", "property": "phonon spectrum", "method": {"name": "harmonic phonons by finite displacements in r²SCAN", "program": "The DFT code for the forces and phonopy 4.13 for the interpolation, with our own scripts for the force constants and sums", "known_error": "In our tests of r²SCAN on insulators without moments, the highest optical frequency at Γ, without any longitudinal shift, was typically 1.3% from the measured one (91 crystals) and the entropy at 298 K 1.2% (62), with nine in ten within about 6 and 4%, but one soft polar mode was 30% too low."}, "notes": ["The force constants are from frozen waves at 4 distinct wavevectors, on a superlattice that is at least 12 Å across.", "The LO–TO splitting is from Born charges and ε∞ found by perturbation theory with r²SCAN.", "The sums over the modes are given whether or not the crystal survives to each temperature, and leave out anharmonicity and thermal expansion.", "An instability between the calculated wavevectors could be missed, as could a weak one to a uniform strain.", "The Debye temperature is that of a Debye spectrum with the same mean frequency, and can lie far from the usual one, which rests on the sound waves.", "The dispersion's lines are in the reciprocal axes of the conventional cell, and run from Γ up to the wave that doubles the primitive cell. A point with * is interpolated, which is least sure for the lowest branches, and can make a real mode imaginary. At ζ = 0 the longitudinal modes have their shift for that direction.", "Wavevectors q are in the reciprocal axes of the conventional cell.", "The remaining notes are on the crystal's structure and ground state.", "The measured crystal that matches it was made under high pressure, and may be only metastable at normal pressure.", "The gap in r²SCAN is typically 20 to 30% too narrow, by our tests."], "structure": {"cell": {"a": 6.232, "c": 22.249}, "sites": [["Cs", "3a", 0, 0, 0], ["Cs", "6c", 0, 0, 0.2132], ["Mg", "3b", 0, 0, 0.5], ["Mg", "6c", 0, 0, 0.3791], ["H", "9e", 0.5, 0, 0], ["H", "18h", 0.1362, 0.8638, 0.5591]], "relaxed_in": "r²SCAN", "starting_structure": "a measured one, of the deuterated compound, from the Crystallography Open Database"}, "values": {"has_imaginary_modes": false, "highest_frequency_cm-1": 1223, "optical_frequencies_at_gamma_cm-1": [57, 67, 68, 68, 72, 72, 122, 158, 158, 187, 187, 222, 222, 301, 401, 494, 524, 530, 530, 659, 670, 680, 680, 680, 680, 728, 728, 839, 839, 841, 841, 874, 974, 974, 992, 992, 1008, 1008, 1083, 1156, 1205, 1219], "frequencies_at_zone_boundary_cm-1": {"q = (0, 0, 3/2)": [45, 45, 47, 47, 50, 64, 65, 76, 76, 160, 160, 175, 182, 182, 224, 224, 253, 414, 469, 532, 532, 554, 647, 647, 652, 716, 716, 738, 738, 760, 760, 807, 897, 897, 976, 976, 990, 990, 1008, 1008, 1049, 1083, 1182, 1185, 1223], "q = (0, 1/2, 1)": [46, 57, 59, 60, 61, 68, 68, 75, 77, 154, 167, 179, 181, 188, 199, 215, 266, 403, 499, 553, 570, 644, 661, 662, 687, 695, 717, 734, 747, 773, 777, 875, 905, 908, 931, 968, 981, 988, 1001, 1021, 1039, 1087, 1159, 1179, 1220], "q = (1/2, 0, 1/2)": [46, 54, 57, 60, 62, 67, 67, 72, 81, 137, 163, 175, 188, 194, 200, 211, 280, 400, 507, 542, 574, 649, 650, 656, 689, 707, 710, 712, 736, 828, 841, 853, 854, 881, 948, 958, 967, 984, 1007, 1012, 1061, 1113, 1138, 1188, 1218]}, "dispersion_cm-1": {"(ζ, 0, 0)": {"ζ = 0": [0, 0, 0, 57, 67, 68, 68, 72, 72, 122, 158, 161, 187, 191, 222, 222, 301, 401, 494, 524, 530, 555, 659, 670, 680, 680, 680, 728, 728, 826, 839, 839, 841, 874, 890, 974, 991, 992, 992, 1008, 1078, 1083, 1156, 1205, 1219], "ζ = 3/4*": [45, 47, 56, 58, 58, 65, 71, 72, 73, 154, 162, 167, 184, 184, 216, 218, 269, 406, 488, 536, 565, 595, 650, 672, 673, 693, 700, 732, 752, 760, 793, 837, 886, 916, 953, 972, 986, 990, 1005, 1008, 1040, 1086, 1165, 1188, 1221], "ζ = 3/2": [46, 57, 59, 60, 61, 68, 68, 75, 77, 154, 167, 179, 181, 188, 199, 215, 266, 403, 499, 553, 570, 644, 661, 662, 687, 695, 717, 734, 747, 773, 777, 875, 905, 908, 931, 968, 981, 988, 1001, 1021, 1039, 1087, 1159, 1179, 1220]}, "(ζ, ζ, 0)": {"ζ = 0": [0, 0, 0, 57, 67, 68, 68, 72, 72, 122, 158, 161, 187, 191, 222, 222, 301, 401, 494, 524, 530, 555, 659, 670, 680, 680, 680, 728, 728, 826, 839, 839, 841, 874, 890, 974, 991, 992, 992, 1008, 1078, 1083, 1156, 1205, 1219], "ζ = 1/3*": [46, 58, 59, 61, 64, 65, 69, 72, 78, 145, 174, 177, 183, 194, 196, 209, 272, 401, 507, 566, 569, 647, 654, 673, 679, 709, 718, 728, 734, 807, 825, 863, 865, 896, 933, 964, 964, 994, 995, 1022, 1058, 1113, 1137, 1182, 1219], "ζ = 1/2": [46, 57, 59, 60, 61, 68, 68, 75, 77, 154, 167, 179, 181, 188, 199, 215, 266, 403, 499, 553, 570, 644, 661, 662, 687, 695, 717, 734, 747, 773, 777, 875, 905, 908, 931, 968, 981, 988, 1001, 1021, 1039, 1087, 1159, 1179, 1220]}, "(0, 0, ζ)": {"ζ = 0": [0, 0, 0, 57, 67, 68, 68, 72, 72, 127, 158, 158, 187, 187, 222, 222, 301, 402, 494, 524, 530, 530, 659, 680, 680, 680, 680, 728, 728, 807, 839, 839, 841, 841, 974, 974, 992, 992, 1008, 1008, 1058, 1083, 1158, 1205, 1219], "ζ = 3/4*": [26, 26, 43, 58, 60, 60, 66, 75, 75, 146, 159, 159, 185, 185, 223, 223, 280, 409, 479, 531, 531, 542, 656, 659, 659, 697, 697, 737, 737, 788, 788, 807, 881, 881, 975, 975, 991, 991, 1008, 1008, 1053, 1083, 1167, 1198, 1222], "ζ = 3/2": [45, 45, 47, 47, 50, 64, 65, 76, 76, 160, 160, 175, 182, 182, 224, 224, 253, 414, 469, 532, 532, 554, 647, 647, 652, 716, 716, 738, 738, 760, 760, 807, 897, 897, 976, 976, 990, 990, 1008, 1008, 1049, 1083, 1182, 1185, 1223]}}, "density_of_states": {"bin_width_cm-1": 100, "percent_of_modes": [20, 11, 6, 0, 3, 6, 10, 9, 8, 11, 7, 5, 2]}, "mean_frequency_cm-1": 565, "mean_frequency_by_element_cm-1": {"Cs": 65, "Mg": 238, "H": 841}, "debye_temperature_of_the_mean_frequency_K": 1084, "widest_gap_cm-1": 99, "branch_groups": [{"branches": 9, "range_cm-1": [0, 81], "kinetic_energy_percent": {"Cs": 97}}, {"branches": 7, "range_cm-1": [122, 224], "kinetic_energy_percent": {"Mg": 92}}, {"branches": 1, "range_cm-1": [253, 301], "kinetic_energy_percent": {"Mg": 96}}, {"branches": 1, "range_cm-1": [400, 414], "kinetic_energy_percent": {"Mg": 98}}, {"branches": 1, "range_cm-1": [469, 508], "kinetic_energy_percent": {"H": 100}}, {"branches": 25, "range_cm-1": [524, 1205], "kinetic_energy_percent": {"H": 99}}, {"branches": 1, "range_cm-1": [1218, 1223], "kinetic_energy_percent": {"H": 100}}], "zero_point_energy_meV_per_atom": 105.1, "vibrational_free_energy_meV_per_atom": {"50 K": 105, "100 K": 102, "200 K": 91, "298 K": 75, "600 K": -2, "1000 K": -152}, "vibrational_entropy_J_per_K_mol_atoms": {"50 K": 3.0, "100 K": 7.1, "200 K": 13.2, "298 K": 18.1, "600 K": 30.4, "1000 K": 41.6}, "isochoric_heat_capacity_J_per_K_mol_atoms": {"50 K": 4.5, "100 K": 7.2, "200 K": 10.7, "298 K": 14.2, "600 K": 20.5, "1000 K": 23.1}, "isochoric_specific_heat_at_298_K_J_per_g_K": 0.443, "mean_on_site_force_constant_N_per_m": {"Cs": 39, "Mg": 109, "H": 45}, "rms_displacement_along_one_axis_at_298_K_Å": {"Cs": 0.128, "Mg": 0.11, "H": 0.169}, "rms_displacement_along_one_axis_at_0_K_Å": {"Cs": 0.046, "Mg": 0.06, "H": 0.149}, "rms_displacement_by_axis_at_298_K_Å": {"Cs": {"c": 0.14, "perpendicular to c": 0.122}, "Mg": {"c": 0.097, "perpendicular to c": 0.116}, "H": {"c": 0.164, "perpendicular to c": 0.171}}}, "ground_state": {"method": "r²SCAN", "program": "dft", "energy_above_hull_meV_per_atom": 0, "magnetic_order": "none"}, "notes_on_the_results": {"notes": ["The optical frequencies at Γ are without the shift of the longitudinal modes, which takes none above the highest.", "The zone's boundary is listed only where a wave doubles the cell. The softest mode there has 93% of its kinetic energy on Cs, and moves the atoms mostly perpendicular to c. Cs moves furthest."]}, "run_times": {"this_property": ["r²SCAN single point (15 atoms, 128 k-points): 11 s on 4 vCPUs (AMD EPYC).", "r²SCAN single point, 52 runs: from 9 s (15 atoms, 128 k-points) to 26 s (30 atoms, 64 k-points) on 16 vCPUs (AMD EPYC), summing to 13 min.", "r²SCAN DFPT permittivity and Born charges with their ground state (15 atoms, 49 k-points, further k-points of its own for the field's response): 11 s on 16 vCPUs (AMD EPYC).", "phonopy, phonon spectrum and thermal properties from given force constants (15 atoms): 5 s on 4 vCPUs (AMD EPYC).", "phonopy, phonon density of states from given force constants (15 atoms): 3 s on 4 vCPUs (AMD EPYC).", "phonopy, phonon dispersion from given force constants (15 atoms): 1 s on 4 vCPUs (AMD EPYC).", "Together these used 3.6 vCPU-hours."]}}